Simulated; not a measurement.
{"series": "XPS lines: F in place of O at the interface, for amorphous HfO₂ between electrodes, by the electrode", "what_changes": "the electrode. The atom with the hole differs too, as each member says", "about": "These values are gathered from the members' own records, and the series may have further members that aren't given here. A pair of members is compared in the methods that have both. The methods disagree on it if two put it in opposite orders, each by more than any stated margin, and it's otherwise too close to tell if one is within that margin. Signs are counted likewise. A percentage is null where the mean size is within the margin. Agreement between methods doesn't show that they're right.", "quantities": [{"quantity": "the added atom's F 1s binding energy from the Fermi level, in eV", "methods_and_checks": ["XPS binding energies by ΔSCF in VASP 6.6.1, with plane waves to 420 eV and PAW potentials, in the meta-GGA r²SCAN, the meta-GGA LAK and the GGA PBEsol, each self-consistent. A binding energy is the total energy with one core electron taken from one atom, less the ground state's, with the atoms held. The valence electrons relax about the hole. The hole is spherical and has no spin, and the other core electrons are frozen, so there are no multiplets, spin–orbit splittings, satellites or widths. The structures were relaxed beforehand in our DFT code's r²SCAN. The runs have the one k-point (¼, ¼, 0), 0.2 eV of Gaussian smearing and no spin. The electron goes to the Fermi level, so the cell stays neutral. The hole's periodic images are removed by this study's own model of a Gaussian charge between grounded plates, with the oxide's calculated optical permittivity. The metal's electrons screen the hole, partly on its own atom, whose gain is counted in the bands within about 1 eV of the Fermi level. Holes are made only in the metal and within about 5.5 Å of it, since in so small a cell a further one and its images can pull the oxide's conduction band down to the Fermi level. The defect has the lowest form that a search found near its site, from starts that were built by rule or proposed by learned potentials. It's named as it was built, and its bonds show what it became. Only a few of the added and near atoms have a hole. Most near ones were picked for a bond to an added atom or for the largest change of their potential in our DFT code, so they aren't typical. The Fermi level sets its charge. Its own images are removed by that model too, with the static permittivity and a charge that is fitted to the far atoms' levels. Each binding energy is calculated as a difference from the same line in a gas, and put on an absolute scale by the measured F 1s at 694.23 eV in HF (as given in Huang, J. Chem. Theory Comput., 20, 7990, 2024). A shift uses no measured value. Against measurements, this study's HSE06 values (r²SCAN's at metals) were off on average by 0.32 eV (28.4%) in 55 shifts of atoms at interfaces or defects (with the right sign in 50 of the 51 of 0.3 eV or more), 0.33 eV (12.1%) in 16 shifts between layers (with the right sign in 16 of the 16 of 0.3 eV or more) and 0.42 eV (42% of a typical shift of 1 eV) in 38 lines counted from another element's or from a metal's Fermi level. Our marks are 25% with nine right signs in ten for each of the first two groups, and 0.5 eV for the third. By those, the first misses. Without GeO₂'s values, whose miss led us to change Ge's PAW file, the first group was 0.29 eV (26.6%) off, and the first misses. 49 more measured values have no calculated one. A measured peak's assignment to a bonding is itself often inferred, and some were measured on another shell, as Ga's and Ge's 3d. As a test of the frozen core, HSE06's shifts between gas molecules were set against all-electron ΔSCF in PySCF: F 1s was, on average over 9 shifts, 0.05 eV (3%) off, mostly too large. Each value is one atom's, in one small model, and atoms of one bonding differ by a few tenths of an eV in a glass. The core is frozen but for the hole."], "members": [{"member": "TiN(001) with 5.2 more O per nm²: F in place of O (built at O287), 1.9 Å into the amorphous HfO₂ from the electrode's outer plane at interface 1: F302, added, with bonds to one Hf and one Ti", "r²SCAN": 684.06, "LAK": 684.25, "PBEsol": 683.96}, {"member": "TiN(001): F in place of O (built at O150), 2.0 Å into the amorphous HfO₂ from the electrode's outer plane at interface 1: F290, added, with bonds to two Hf and one Ti", "r²SCAN": 687.07, "LAK": 687.27, "PBEsol": 686.82}, {"member": "Ti₃AlC(001): F in place of O (built at O237), 1.8 Å into the amorphous HfO₂ from the electrode's outer plane at interface 1: F286, added, with bonds to two Hf and one Al", "r²SCAN": 686.7, "LAK": 686.77, "PBEsol": 686.51}], "agreement": {"margin": 0.1, "all methods": {"on_each_member's_sign": {"agree": 3, "disagree": 0}, "on_each_pair's_order": {"agree": 3, "disagree": 0}}, "LAK against r²SCAN": {"on_each_member's_sign": {"agree": 3, "disagree": 0}, "on_each_pair's_order": {"agree": 3, "disagree": 0}, "mean_difference": 0.153, "mean_absolute_difference_as_percent_of_the_mean_size": 0.0, "mean_absolute_difference_in_changes_between_members_as_percent_of_their_mean_size": 4.3}, "PBEsol against r²SCAN": {"on_each_member's_sign": {"agree": 3, "disagree": 0}, "on_each_pair's_order": {"agree": 3, "disagree": 0}, "mean_difference": -0.18, "mean_absolute_difference_as_percent_of_the_mean_size": 0.0, "mean_absolute_difference_in_changes_between_members_as_percent_of_their_mean_size": 5.0}}}, {"quantity": "the change that the defect makes in an atom's Hf 4f binding energy, in eV", "methods_and_checks": ["XPS binding energies by ΔSCF in VASP 6.6.1, with plane waves to 420 eV and PAW potentials, in the meta-GGA r²SCAN, the meta-GGA LAK and the GGA PBEsol, each self-consistent. A binding energy is the total energy with one core electron taken from one atom, less the ground state's, with the atoms held. The valence electrons relax about the hole. The hole is spherical and has no spin, and the other core electrons are frozen, so there are no multiplets, spin–orbit splittings, satellites or widths. The structures were relaxed beforehand in our DFT code's r²SCAN. The runs have the one k-point (¼, ¼, 0), 0.2 eV of Gaussian smearing and no spin. The electron goes to the Fermi level, so the cell stays neutral. The hole's periodic images are removed by this study's own model of a Gaussian charge between grounded plates, with the oxide's calculated optical permittivity. The metal's electrons screen the hole, partly on its own atom, whose gain is counted in the bands within about 1 eV of the Fermi level. Holes are made only in the metal and within about 5.5 Å of it, since in so small a cell a further one and its images can pull the oxide's conduction band down to the Fermi level. The defect has the lowest form that a search found near its site, from starts that were built by rule or proposed by learned potentials. It's named as it was built, and its bonds show what it became. Only a few of the added and near atoms have a hole. Most near ones were picked for a bond to an added atom or for the largest change of their potential in our DFT code, so they aren't typical. The Fermi level sets its charge. Its own images are removed by that model too, with the static permittivity and a charge that is fitted to the far atoms' levels. Each binding energy is calculated as a difference from the same line in a gas. A shift uses no measured value. Against measurements, this study's HSE06 values (r²SCAN's at metals) were off on average by 0.32 eV (28.4%) in 55 shifts of atoms at interfaces or defects (with the right sign in 50 of the 51 of 0.3 eV or more), 0.33 eV (12.1%) in 16 shifts between layers (with the right sign in 16 of the 16 of 0.3 eV or more) and 0.42 eV (42% of a typical shift of 1 eV) in 38 lines counted from another element's or from a metal's Fermi level. Our marks are 25% with nine right signs in ten for each of the first two groups, and 0.5 eV for the third. By those, the first misses. Without GeO₂'s values, whose miss led us to change Ge's PAW file, the first group was 0.29 eV (26.6%) off, and the first misses. 49 more measured values have no calculated one. A measured peak's assignment to a bonding is itself often inferred, and some were measured on another shell, as Ga's and Ge's 3d. As a test of the frozen core, HSE06's shifts between gas molecules were set against all-electron ΔSCF in PySCF: Hf 4f was, on average over 3 shifts, 0.29 eV (21%) too large. Each value is one atom's, in one small model, and atoms of one bonding differ by a few tenths of an eV in a glass. The core is frozen but for the hole."], "members": [{"member": "TiN(001) with 5.2 more O per nm²: F in place of O (built at O287), 1.9 Å into the amorphous HfO₂ from the electrode's outer plane at interface 1: Hf199, bonded to the added F, with bonds to seven O and one F", "note": "In r²SCAN and LAK the hole on Hf199 with the defect takes much of an electron from the metal, so its line is a well-screened state's, up to about 1 eV under the poorly screened one.", "r²SCAN": 0.08, "LAK": 0.06, "PBEsol": 0.08}, {"member": "TiN(001): F in place of O (built at O150), 2.0 Å into the amorphous HfO₂ from the electrode's outer plane at interface 1: Hf281, bonded to the added F, with bonds to six O, one F and one N", "note": "In r²SCAN, LAK and PBEsol the hole on Hf281 with the defect takes much of an electron from the metal, so its line is a well-screened state's, up to about 1 eV under the poorly screened one. In r²SCAN and LAK the hole on Hf281 in the clean stack takes much of an electron from the metal, so its line is a well-screened state's, up to about 1 eV under the poorly screened one.", "r²SCAN": 0.25, "LAK": 0.23, "PBEsol": 0.27}, {"member": "Ti₃AlC(001): F in place of O (built at O237), 1.8 Å into the amorphous HfO₂ from the electrode's outer plane at interface 1: Hf154, bonded to the added F, with bonds to five O and one F", "note": "In r²SCAN, LAK and PBEsol the hole on Hf154 with the defect takes much of an electron from the metal, so its line is a well-screened state's, up to about 1 eV under the poorly screened one. In r²SCAN, LAK and PBEsol the hole on Hf154 in the clean stack takes much of an electron from the metal, so its line is a well-screened state's, up to about 1 eV under the poorly screened one.", "r²SCAN": 0.11, "LAK": 0.11, "PBEsol": 0.12}], "agreement": {"margin": 0.1, "all methods": {"on_each_member's_sign": {"agree": 2, "disagree": 0, "too_close_to_tell": 1}, "on_each_pair's_order": {"agree": 2, "disagree": 0, "too_close_to_tell": 1}}, "LAK against r²SCAN": {"on_each_member's_sign": {"agree": 2, "disagree": 0, "too_close_to_tell": 1}, "on_each_pair's_order": {"agree": 2, "disagree": 0, "too_close_to_tell": 1}, "mean_difference": -0.0133, "mean_absolute_difference_as_percent_of_the_mean_size": 9.1, "mean_absolute_difference_in_changes_between_members_as_percent_of_their_mean_size": 11.8}, "PBEsol against r²SCAN": {"on_each_member's_sign": {"agree": 2, "disagree": 0, "too_close_to_tell": 1}, "on_each_pair's_order": {"agree": 2, "disagree": 0, "too_close_to_tell": 1}, "mean_difference": 0.01, "mean_absolute_difference_as_percent_of_the_mean_size": 6.8, "mean_absolute_difference_in_changes_between_members_as_percent_of_their_mean_size": 11.8}}}, {"quantity": "the change that the defect makes in an atom's Ti 2p binding energy, in eV", "methods_and_checks": ["XPS binding energies by ΔSCF in VASP 6.6.1, with plane waves to 420 eV and PAW potentials, in the meta-GGA r²SCAN, the meta-GGA LAK and the GGA PBEsol, each self-consistent. A binding energy is the total energy with one core electron taken from one atom, less the ground state's, with the atoms held. The valence electrons relax about the hole. The hole is spherical and has no spin, and the other core electrons are frozen, so there are no multiplets, spin–orbit splittings, satellites or widths. The structures were relaxed beforehand in our DFT code's r²SCAN. The runs have the one k-point (¼, ¼, 0), 0.2 eV of Gaussian smearing and no spin. The electron goes to the Fermi level, so the cell stays neutral. The hole's periodic images are removed by this study's own model of a Gaussian charge between grounded plates, with the oxide's calculated optical permittivity. The metal's electrons screen the hole, partly on its own atom, whose gain is counted in the bands within about 1 eV of the Fermi level. Holes are made only in the metal and within about 5.5 Å of it, since in so small a cell a further one and its images can pull the oxide's conduction band down to the Fermi level. The defect has the lowest form that a search found near its site, from starts that were built by rule or proposed by learned potentials. It's named as it was built, and its bonds show what it became. Only a few of the added and near atoms have a hole. Most near ones were picked for a bond to an added atom or for the largest change of their potential in our DFT code, so they aren't typical. The Fermi level sets its charge. Its own images are removed by that model too, with the static permittivity and a charge that is fitted to the far atoms' levels. Each binding energy is calculated as a difference from the same line in a gas, and put on an absolute scale by the measured Ti 2p₃/₂ at 465.4 eV in TiCl₄ (as given in Kahk, Faraday Discuss., 236, 364, 2022). A shift uses no measured value. Against measurements, this study's HSE06 values (r²SCAN's at metals) were off on average by 0.32 eV (28.4%) in 55 shifts of atoms at interfaces or defects (with the right sign in 50 of the 51 of 0.3 eV or more), 0.33 eV (12.1%) in 16 shifts between layers (with the right sign in 16 of the 16 of 0.3 eV or more) and 0.42 eV (42% of a typical shift of 1 eV) in 38 lines counted from another element's or from a metal's Fermi level. Our marks are 25% with nine right signs in ten for each of the first two groups, and 0.5 eV for the third. By those, the first misses. Without GeO₂'s values, whose miss led us to change Ge's PAW file, the first group was 0.29 eV (26.6%) off, and the first misses. 49 more measured values have no calculated one. A measured peak's assignment to a bonding is itself often inferred, and some were measured on another shell, as Ga's and Ge's 3d. As a test of the frozen core, HSE06's shifts between gas molecules were set against all-electron ΔSCF in PySCF: Ti 2p was, in one shift, 0.29 eV (7%) too large. Each value is one atom's, in one small model, and atoms of one bonding differ by a few tenths of an eV in a glass. The core is frozen but for the hole."], "members": [{"member": "TiN(001) with 5.2 more O per nm²: F in place of O (built at O287), 1.9 Å into the amorphous HfO₂ from the electrode's outer plane at interface 1: Ti129, bonded to the added F, with bonds to five N and one F", "r²SCAN": 0.05, "LAK": 0.06, "PBEsol": 0.05}, {"member": "TiN(001): F in place of O (built at O150), 2.0 Å into the amorphous HfO₂ from the electrode's outer plane at interface 1: Ti117, bonded to the added F, with bonds to five N and one F", "r²SCAN": -0.2, "LAK": -0.21, "PBEsol": -0.16}], "agreement": {"margin": 0.1, "all methods": {"on_each_member's_sign": {"agree": 1, "disagree": 0, "too_close_to_tell": 1}, "on_each_pair's_order": {"agree": 1, "disagree": 0}}, "LAK against r²SCAN": {"on_each_member's_sign": {"agree": 1, "disagree": 0, "too_close_to_tell": 1}, "on_each_pair's_order": {"agree": 1, "disagree": 0}, "mean_difference": 0.0, "mean_absolute_difference_as_percent_of_the_mean_size": 8.0, "mean_absolute_difference_in_changes_between_members_as_percent_of_their_mean_size": 8.0}, "PBEsol against r²SCAN": {"on_each_member's_sign": {"agree": 1, "disagree": 0, "too_close_to_tell": 1}, "on_each_pair's_order": {"agree": 1, "disagree": 0}, "mean_difference": 0.02, "mean_absolute_difference_as_percent_of_the_mean_size": 16.0, "mean_absolute_difference_in_changes_between_members_as_percent_of_their_mean_size": 16.0}}}, {"quantity": "the change that the defect makes in an atom's O 1s binding energy, in eV", "methods_and_checks": ["XPS binding energies by ΔSCF in VASP 6.6.1, with plane waves to 420 eV and PAW potentials, in the meta-GGA r²SCAN, the meta-GGA LAK and the GGA PBEsol, each self-consistent. A binding energy is the total energy with one core electron taken from one atom, less the ground state's, with the atoms held. The valence electrons relax about the hole. The hole is spherical and has no spin, and the other core electrons are frozen, so there are no multiplets, spin–orbit splittings, satellites or widths. The structures were relaxed beforehand in our DFT code's r²SCAN. The runs have the one k-point (¼, ¼, 0), 0.2 eV of Gaussian smearing and no spin. The electron goes to the Fermi level, so the cell stays neutral. The hole's periodic images are removed by this study's own model of a Gaussian charge between grounded plates, with the oxide's calculated optical permittivity. The metal's electrons screen the hole, partly on its own atom, whose gain is counted in the bands within about 1 eV of the Fermi level. Holes are made only in the metal and within about 5.5 Å of it, since in so small a cell a further one and its images can pull the oxide's conduction band down to the Fermi level. The defect has the lowest form that a search found near its site, from starts that were built by rule or proposed by learned potentials. It's named as it was built, and its bonds show what it became. Only a few of the added and near atoms have a hole. Most near ones were picked for a bond to an added atom or for the largest change of their potential in our DFT code, so they aren't typical. The Fermi level sets its charge. Its own images are removed by that model too, with the static permittivity and a charge that is fitted to the far atoms' levels. Each binding energy is calculated as a difference from the same line in a gas, and put on an absolute scale by the measured O 1s at 539.9 eV in H₂O (as given in Huang, J. Chem. Theory Comput., 20, 7990, 2024). A shift uses no measured value. Against measurements, this study's HSE06 values (r²SCAN's at metals) were off on average by 0.32 eV (28.4%) in 55 shifts of atoms at interfaces or defects (with the right sign in 50 of the 51 of 0.3 eV or more), 0.33 eV (12.1%) in 16 shifts between layers (with the right sign in 16 of the 16 of 0.3 eV or more) and 0.42 eV (42% of a typical shift of 1 eV) in 38 lines counted from another element's or from a metal's Fermi level. Our marks are 25% with nine right signs in ten for each of the first two groups, and 0.5 eV for the third. By those, the first misses. Without GeO₂'s values, whose miss led us to change Ge's PAW file, the first group was 0.29 eV (26.6%) off, and the first misses. 49 more measured values have no calculated one. A measured peak's assignment to a bonding is itself often inferred, and some were measured on another shell, as Ga's and Ge's 3d. Of the shifts in the first two groups, O's 12 were 0.50 eV (32.1%) off. As a test of the frozen core, HSE06's shifts between gas molecules were set against all-electron ΔSCF in PySCF: O 1s was, on average over 15 shifts, 0.02 eV (1%) off. Each value is one atom's, in one small model, and atoms of one bonding differ by a few tenths of an eV in a glass. The core is frozen but for the hole."], "members": [{"member": "TiN(001): F in place of O (built at O150), 2.0 Å into the amorphous HfO₂ from the electrode's outer plane at interface 1: O153, 2.6 Å from the defect's centre, with bonds to two Hf", "r²SCAN": 0.19, "LAK": 0.2, "PBEsol": 0.18}, {"member": "Ti₃AlC(001): F in place of O (built at O237), 1.8 Å into the amorphous HfO₂ from the electrode's outer plane at interface 1: O259, 3.2 Å from the defect's centre, with bonds to four Hf", "r²SCAN": 0.16, "LAK": 0.16, "PBEsol": 0.15}], "agreement": {"margin": 0.1, "all methods": {"on_each_member's_sign": {"agree": 2, "disagree": 0}, "on_each_pair's_order": {"agree": 0, "disagree": 0, "too_close_to_tell": 1}}, "LAK against r²SCAN": {"on_each_member's_sign": {"agree": 2, "disagree": 0}, "on_each_pair's_order": {"agree": 0, "disagree": 0, "too_close_to_tell": 1}, "mean_difference": 0.005, "mean_absolute_difference_as_percent_of_the_mean_size": 2.9, "mean_absolute_difference_in_changes_between_members_as_percent_of_their_mean_size": null}, "PBEsol against r²SCAN": {"on_each_member's_sign": {"agree": 2, "disagree": 0}, "on_each_pair's_order": {"agree": 0, "disagree": 0, "too_close_to_tell": 1}, "mean_difference": -0.01, "mean_absolute_difference_as_percent_of_the_mean_size": 5.7, "mean_absolute_difference_in_changes_between_members_as_percent_of_their_mean_size": null}}}]}